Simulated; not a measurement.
{"formula": "LaIrPdGe2", "space_group": "P4/nmm", "property": "electric field gradients and quadrupole couplings", "method": {"name": "r²SCAN", "program": "our DFT code", "known_error": "In our tests on 74 crystals, 83 quadrupole couplings of various elements lay typically 10% from the measured ones, and within 25% four times in five, though small ones can be far off."}, "notes": ["The gradients are for atoms at rest. Vzz is the tensor's principal value of largest size. A coupling is the size of eQVzz/h, for the isotope's tabulated quadrupole moment Q (Stone, IAEA, INDC(NDS)-0833, 2021). A site's number counts its element's sites in the structure's order. The gradients are calculated with harder PAW data than usual, which can change the gradients at elements other than Ir by about a tenth.", "Spin–orbit coupling is left out, which can move the gradients at and beside Ir. In our tests it moved some heavy elements' by next to nothing, and Bi's in Bi₂Se₃ by over half.", "The gradient at Pd is what is left of large parts that cancel. In our repeats of gradients over 0.3 × 10²¹ V/m² that passed our other checks, our DFT code's and VASP's sizes differed by over a quarter at 3 of 36 sites of Pd and 12 of 55 of Pt.", "The gradient at Ir is less sure than the known error says. In our repeats of gradients over 0.3 × 10²¹ V/m² that passed our other checks, our DFT code's and VASP's sizes differed by over a quarter at 17 of 48 sites of Ni and 12 of 44 of Ir, against 4% of all others."], "caution": "Some of these results are doubtful; see the notes after them.", "structure": {"origin_choice": 2, "cell": {"a": 4.267, "c": 10.424}, "sites": [["La", "2c", 0.25, 0.25, 0.252], ["Ir", "2a", 0.75, 0.25, 0], ["Pd", "2c", 0.25, 0.25, 0.6328], ["Ge", "2b", 0.75, 0.25, 0.5], ["Ge", "2c", 0.25, 0.25, 0.8747]], "relaxed_in": "r²SCAN", "starting_structure": "a guess, made by putting other elements into a known structure and scaling its cell"}, "values": {"sites": {"La": {"Vzz_1e21_V_per_m2": 1.16, "asymmetry": 0.0, "isotope": "139La", "quadrupole_coupling_size_MHz": 5.76, "highest_NQR_line_MHz": 1.23}, "Pd": {"Vzz_1e21_V_per_m2": -1.63, "asymmetry": 0.0, "isotope": "105Pd", "quadrupole_coupling_size_MHz": 26.1, "highest_NQR_line_MHz": 7.82}, "Ge1": {"Vzz_1e21_V_per_m2": -10.8, "asymmetry": 0.0, "isotope": "73Ge", "quadrupole_coupling_size_MHz": 51.2, "highest_NQR_line_MHz": 8.53}, "Ge2": {"Vzz_1e21_V_per_m2": -2.52, "asymmetry": 0.0, "isotope": "73Ge", "quadrupole_coupling_size_MHz": 12.0, "highest_NQR_line_MHz": 1.99}}}, "ground_state": {"method": "r²SCAN", "program": "our DFT code", "energy_above_hull_meV_per_atom": 9, "magnetic_order": "none"}, "notes_on_the_results": {"notes": ["By Löwdin's projections, Ir's d orbitals hold 8.06 electrons, and dxy + dx²−y² − (dxz + dyz)/2 − dz² is −0.20, with z along the axis of Vzz. These counts move charge from anions to cations, so they compare only between sites with like neighbours, and to about 0.03 electron. A positive imbalance makes Vzz more positive, but uneven p orbitals, which aren't counted, often outweigh it.", "At La, Pd, Ge1 and Ge2, a coarser mesh of k-points may change the gradient by up to a quarter, or by 0.04 × 10²¹ V/m² where it is small.", "The remaining notes are on the crystal's structure and ground state.", "The crystal lies 9 meV per atom above another structure of this formula, one from OQMD in space group P4/nmm too but with its atoms arranged differently."]}, "run_times": {"this_property": ["Our DFT code, r²SCAN single point with electric field gradients (10 atoms, 2,048 k-points, 800 eV cutoff): 92 s on 16 vCPUs (Intel Xeon).", "Our DFT code, r²SCAN single point with electric field gradients (10 atoms, 968 k-points, 800 eV cutoff): 2.8 min on 4 vCPUs (Intel Xeon).", "Our DFT code, r²SCAN single point (10 atoms, 486 k-points): 38 s on 4 vCPUs (Intel Xeon).", "Together these used 38 vCPU-minutes."]}}